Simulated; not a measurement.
{"formula": "Pd(IO3)2", "space_group": "Pbca", "property": "refractive index and optical absorption", "method": {"name": "r²SCAN+rVV10 by independent particles, moved to HSE06's gap, without excitons, local fields, phonons or spin–orbit coupling", "program": "dft", "known_error": "In our tests on 54 crystals with direct gaps over 1.2 eV, it missed the refractive index measured below the gap by 3% on average, while Abbe numbers were about a quarter too high, and absorption near the edge was often only half the measured."}, "notes": ["Local fields would lower the index and the absorption most for light polarised perpendicular to its layers. In our tests on four layered semiconductors, that index less the one within the layers was 0.2 to 0.6 too high, so a large birefringence may be half the real one, and a small one many times too small or of the wrong sign. If p, d or f levels of I form a band edge, spin–orbit coupling mixes them, which can brighten a weak or forbidden transition, though not one that parity forbids.", "If this gap lies between the filled and the empty d levels of Pd, excitations within that shell can absorb light far below it.", "The onsets share the error of HSE06's gap. We have no test on such crystals, and in our tests on nine compounds of Pd, Pt or Ir without moments, none an oxide, fluoride or chloride, HSE06 missed the measured gap by 0.3 eV on average, either way.", "Coordinates of k are in the reciprocal axes of the conventional cell.", "The remaining notes are on the crystal's structure and ground state.", "In our tests on compounds of Rh, Ir, Pd, Pt or Au with oxygen or a halogen, the gap in r²SCAN+rVV10 was typically 30 to 50% narrower than HSE06's, which may itself be too wide."], "values": {"refractive_index_at_long_wavelengths": 2.2, "electronic_permittivity": 4.85, "refractive_index_at_589_nm": 2.29, "refractive_index_at_589_nm_by_polarisation": {"along a": 2.32, "along b": 2.21, "along c": 2.34}, "birefringence_at_long_wavelengths": 0.113, "birefringence_at_589_nm": 0.129, "abbe_number": 16, "onset_of_direct_absorption_at_1_per_μm_eV": 3.06, "onset_above_band_gap_eV": 0.21, "onset_of_direct_absorption_at_10_per_μm_eV": 3.75, "direct_absorption_at_589_nm_per_μm": 0, "efficiency_of_an_ideal_solar_cell_0.5_μm_thick_by_direct_absorption_percent": 3.7}, "structure": {"cell": {"a": 5.858, "b": 5.947, "c": 14.876}, "sites": [["Pd", "4a", 0, 0, 0], ["I", "8c", 0.0355, 0.076, 0.3482], ["O", "8c", 0.1178, 0.6764, 0.6054], ["O", "8c", 0.1849, -0.0138, 0.4495], ["O", "8c", 0.2429, 0.7216, 0.2853]], "relaxed_in": "r²SCAN+rVV10", "starting_structure": "a measured one from the Crystallography Open Database"}, "ground_state": {"method": "r²SCAN+rVV10", "program": "dft", "energy_above_hull_meV_per_atom": 7, "magnetic_order": "none"}, "notes_on_the_results": {"notes": ["Every transition is moved up by 1.49 eV, which makes the least direct gap 3.02 eV, as in HSE06. The band gap in HSE06 is 2.85 eV, and without phonons nothing is absorbed between the two.", "The transition across r²SCAN+rVV10's least direct gap, at a point near k = (0, 0.19, 0), is weak: its Kane energy 2|p|²/m is 0.03 eV, as a mean over polarisations (0.08 along a, 0.00 along b and 0.00 along c). The first transition at that point whose mean Kane energy is 1 eV or more lies 1.62 eV higher.", "The polarisations' onsets lie close together: their spread, from where one reaches 1 per μm to where all do, is 0.03 eV.", "Up to 10 eV, the mean ε₂, smoothed by 0.1 eV, has peaks of 1.4 at 3.8 eV, 6.4 at 5.4 eV, 5.8 at 6.8 eV and 4.8 at 9.5 eV.", "Sunlight (AM1.5G) offers 2.7 mA/cm² above the band gap of 2.85 eV, of which a film 500 nm thick on a mirror, with no reflection at its front, absorbs 1.6 by direct transitions. With only the radiative loss of a perfect absorber with that gap, a film's efficiency would be 3.7%."]}, "run_times": {"this_property": ["HSE06 single point with band energies (36 atoms, 36 k-points, bands at 7 k-points): 76 s on 32 vCPUs (AMD EPYC).", "r²SCAN+rVV10 single point with independent-particle optics, 2 runs (36 atoms, 32 k-points): 25 s (1 k-point for the optics, 72 empty bands) and 7.5 min (130 empty bands, k·p interpolation between the k-points) on 16 vCPUs (AMD EPYC).", "Together these used 2.8 vCPU-hours."]}}